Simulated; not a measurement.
{"material": "amorphous SiO₂/largely crystalline HfO₂ with an oxide layer of Po, at 10.9×10¹⁴ cations/cm²", "family": "thinner and thicker dipole layers between amorphous silica and largely crystalline hafnia", "design": {"dopant": "Po", "codopant": null, "share": 50, "cations": 12}, "added_cations_1e14_per_cm2": {"Po": 10.88}, "method": "Learned potentials made this structure. NEP89 quenched the two films, and PET-MAD relaxed them, and then, with every mass set to 25 u, melted the middle of the stack at 5000 K, held it at 3200 K for 4.5 ps, cooled it to 1400 K in 9 ps and then to 100 K, and relaxed it. r²SCAN at 500 eV (PAW, Γ point, dipole correction) then relaxed it for up to 12 steps, towards 0.12 eV/Å. Atoms tagged 0 stayed where the potentials put them, and those tagged 2 moved as one body. The undoped stacks' and crystalline oxides' values were calculated beforehand in the DFT code, with the same PAW files. A threshold shift is the vacuum step of a blank, which is the same stack with a layer of HfO₂, less this stack's. The blank's layer has as many cations as this one. What HSE06 adds to the blank is taken from a blank with eight. No cell was tested for whether bonds still join the silica to the hafnia.", "check_against_measurements": "At this dose the method failed its check. With La, Al and Y, mean shifts from the blank were 0.37 V off, where predicting no shift gives 0.29, though the three came out in the measured order. From the stack with no layer, which wasn't the check's zero, they were 0.20 V off. The measured values were interpolated or scaled from other doses, and the other elements and quantities are unchecked at this one. No measured shift was compared for Po.", "limits": "There is no silicon channel, gate metal or fixed charge, and the layer was put at the interface by hand. The potentials have no explicit long-range electrostatics. PET-MAD's energies favour large dipoles more than r²SCAN's do, so it probably exaggerates differences between layers. The slab's free faces can set its gap. The melt's height is fixed by an assumed volume for each oxide, which the added thickness mostly repeats.", "note": "This is one small glass. Its step scatters from glass to glass by 0.6 to 1.2 V, depending on the layer, so only the mean of many is a prediction. A state's shares are as the DFT code divides it among the atoms, and another division would give other shares.", "zero_of_the_shifts": "The blank only adds HfO₂ to HfO₂, which should shift nothing, yet its vacuum step lies 0.41 ± 0.05 V from that of the stack with no layer, for an unknown cause. So the zero of these shifts is unsure by about that much, and those from the blank were mostly more negative than the measured ones.", "threshold_shift_of_all_cells_V": {"mean": -0.994, "standard_error": 0.062, "cells": 125, "mean_from_the_stack_with_no_layer": -0.578}, "r2SCAN": {"vacuum_step_hafnia_less_silica_eV": -1.51, "slab_gap_eV": 2.744, "highest_filled_state_shares": {"O": 0.81, "Si": 0.02, "Hf": 0.0, "Po": 0.17}, "lowest_empty_state_shares": {"O": 0.49, "Si": 0.01, "Hf": 0.01, "Po": 0.48}, "threshold_shift_V": -0.406, "largest_force_left_eV_per_angstrom": 0.218, "dopants": {"Po": {"effective_coordination_number": 4.21, "oxygen_bond_angstrom": 2.126, "share_of_its_oxygens_on_Si": 0.42, "share_of_its_oxygens_on_Hf": 0.28}}, "Si_O_Si_bridges": 40, "oxygens_on_one_Si": 16, "O_O_bonds": 0}, "structure_from_the_learned_potentials": {"cell_angstrom": [10.5, 10.5, 31.0], "elements": "O Si Si Si O O O Si O O O Si Si O Si O Si Si Si O Si O O Si O O O Si Si O O O O O Si O O Si O O Si O O O O Si O O Si O O O O Si O Si O O O Si Si O O Si O O O O O O O O O O O O O O O Hf O O O Hf O O O Hf O O Hf O Hf O O O O Hf O O O Hf O O Hf O O Hf Hf Hf O O O Hf O Hf O O O O O Hf Hf Hf Hf O O O Hf Hf O O Hf O O O Hf Hf Hf O Hf O O O Po Po Po O O O O Po O O O Po Po O O O Po O O O O Po O O Po O O Po Po O O O O Po O O", "tags": "001111000001101110010001101001100011101001111100110101001111100011011110122121111112121212212111211222211221211221212212121221111222122211212221111111111111111111111111111111111111", "positions_angstrom": [[3.377, 3.662, 5.786], [4.443, 4.417, 6.77], [7.189, 6.564, 8.947], [1.826, 2.005, 12.991], [6.451, 4.446, 12.643], [1.964, 0.326, 18.423], [4.053, 10.207, 8.235], [3.452, 9.07, 7.232], [10.32, 10.194, 5.6], [0.429, 7.787, 6.883], [9.6, 4.135, 7.098], [4.015, 7.144, 11.144], [4.928, 9.876, 9.646], [0.727, 4.237, 5.143], [4.531, 1.923, 11.539], [3.371, 0.874, 16.135], [6.623, 5.842, 11.849], [1.226, 7.245, 8.232], [0.24, 4.218, 8.216], [3.023, 1.63, 12.012], [5.361, 7.169, 6.715], [0.87, 9.965, 8.055], [9.397, 2.346, 5.109], [9.977, 2.428, 15.928], [0.819, 1.334, 9.819], [4.699, 8.564, 6.328], [5.935, 3.508, 15.079], [9.644, 3.925, 5.511], [10.428, 0.563, 8.73], [3.752, 5.831, 10.19], [9.032, 10.492, 9.238], [4.219, 6.012, 6.648], [7.773, 5.666, 7.742], [6.551, 6.678, 5.723], [0.881, 2.814, 10.463], [4.803, 0.691, 10.557], [10.253, 3.707, 9.673], [0.819, 9.331, 6.555], [6.308, 7.942, 15.515], [2.749, 7.837, 8.07], [1.814, 3.294, 5.989], [8.39, 7.505, 9.433], [10.26, 6.701, 15.565], [0.974, 2.101, 16.544], [8.416, 0.477, 18.417], [2.682, 5.302, 17.05], [6.019, 4.172, 6.378], [0.948, 5.666, 8.328], [7.917, 10.126, 10.333], [6.557, 9.696, 9.542], [9.992, 1.498, 7.477], [0.943, 5.403, 13.251], [1.41, 1.772, 5.579], [3.701, 4.241, 9.841], [2.364, 9.515, 6.104], [7.235, 5.285, 6.233], [0.109, 8.185, 13.053], [4.684, 3.335, 10.756], [0.681, 7.852, 9.65], [1.137, 4.322, 14.441], [6.437, 3.114, 13.566], [4.112, 3.984, 8.295], [5.928, 7.349, 8.243], [10.37, 1.303, 5.895], [5.278, 6.743, 12.112], [0.602, 2.57, 12.039], [1.483, 3.366, 7.587], [6.725, 5.652, 10.223], [4.345, 8.523, 10.345], [4.899, 7.446, 19.248], [1.888, 5.092, 15.655], [8.346, 4.826, 5.116], [10.403, 9.559, 20.164], [3.385, 5.385, 24.073], [10.384, 0.134, 24.07], [8.632, 1.513, 22.201], [6.884, 7.912, 23.883], [2.745, 9.058, 15.03], [5.077, 6.758, 22.089], [3.338, 8.217, 21.766], [5.131, 1.551, 22.19], [1.618, 1.539, 22.239], [2.232, 3.653, 10.2], [10.385, 3.911, 25.459], [10.392, 1.567, 20.289], [8.633, 2.617, 25.83], [6.712, 0.698, 16.132], [1.635, 1.247, 24.353], [3.244, 1.747, 20.296], [5.134, 7.869, 25.839], [3.385, 3.909, 25.456], [6.819, 9.593, 20.156], [5.136, 1.246, 24.353], [1.611, 5.374, 18.262], [8.825, 2.915, 16.948], [6.939, 4.394, 20.181], [3.383, 2.658, 23.87], [8.697, 0.288, 20.449], [6.935, 1.636, 20.272], [1.638, 5.057, 25.89], [3.385, 0.131, 24.067], [8.635, 6.503, 24.37], [1.634, 2.617, 25.824], [8.655, 4.061, 22.022], [1.559, 5.507, 20.423], [8.635, 10.314, 25.887], [10.386, 5.387, 24.077], [6.872, 8.265, 21.78], [10.384, 9.166, 25.466], [1.553, 0.319, 20.52], [4.981, 1.093, 18.528], [5.135, 2.616, 25.825], [10.377, 2.662, 23.872], [8.722, 5.521, 20.516], [5.135, 5.056, 25.889], [10.405, 8.183, 21.746], [10.376, 7.914, 23.884], [8.632, 7.87, 25.845], [2.632, 7.265, 20.052], [6.883, 2.66, 23.87], [7.56, 5.71, 15.234], [8.634, 1.25, 24.356], [6.946, 2.968, 21.772], [5.137, 6.498, 24.367], [6.886, 3.909, 25.458], [8.628, 9.292, 21.943], [6.115, 5.802, 17.645], [7.878, 2.407, 13.682], [5.19, 0.358, 20.539], [3.385, 9.165, 25.462], [6.887, 5.385, 24.075], [1.636, 10.312, 25.884], [10.395, 2.93, 21.756], [5.134, 10.312, 25.885], [1.632, 7.87, 25.837], [8.637, 5.058, 25.891], [5.279, 5.515, 20.481], [3.399, 3.067, 21.792], [6.885, 9.164, 25.465], [10.385, 6.843, 20.248], [1.635, 6.5, 24.367], [6.886, 0.132, 24.07], [3.382, 7.91, 23.882], [8.651, 6.75, 22.211], [6.754, 7.726, 18.171], [3.185, 1.936, 17.963], [8.649, 0.574, 13.242], [3.968, 4.294, 17.029], [1.645, 6.749, 22.237], [5.2, 4.082, 21.991], [3.38, 6.777, 16.869], [1.464, 0.082, 15.722], [1.646, 4.069, 21.942], [8.702, 6.147, 18.352], [2.228, 3.196, 13.988], [1.727, 7.301, 13.855], [7.194, 1.88, 17.743], [10.244, 3.636, 14.863], [8.695, 8.356, 16.724], [3.477, 9.665, 20.203], [5.5, 5.455, 15.709], [2.712, 7.43, 12.048], [7.052, 6.909, 20.228], [7.928, 6.611, 12.415], [5.416, 2.03, 12.894], [8.333, 7.512, 14.711], [1.359, 0.675, 13.76], [9.605, 0.988, 15.259], [10.212, 7.204, 17.56], [10.358, 4.327, 20.201], [7.22, 9.816, 13.94], [3.296, 8.369, 18.297], [5.413, 9.855, 15.352], [1.647, 9.339, 21.998], [5.127, 9.323, 22.041], [5.071, 9.126, 17.345], [8.735, 9.119, 11.389], [9.716, 7.34, 11.069], [3.481, 4.618, 20.232], [7.635, 0.846, 11.36]]}, "structure_after_r2SCAN": {"cell_angstrom": [10.5, 10.5, 31.0], "elements": "O Si Si Si O O O Si O O O Si Si O Si O Si Si Si O Si O O Si O O O Si Si O O O O O Si O O Si O O Si O O O O Si O O Si O O O O Si O Si O O O Si Si O O Si O O O O O O O O O O O O O O O Hf O O O Hf O O O Hf O O Hf O Hf O O O O Hf O O O Hf O O Hf O O Hf Hf Hf O O O Hf O Hf O O O O O Hf Hf Hf Hf O O O Hf Hf O O Hf O O O Hf Hf Hf O Hf O O O Po Po Po O O O O Po O O O Po Po O O O Po O O O O Po O O Po O O Po Po O O O O Po O O", "tags": "001111000001101110010001101001100011101001111100110101001111100011011110122121111112121212212111211222211221211221212212121221111222122211212221111111111111111111111111111111111111", "positions_angstrom": [[3.377, 3.662, 5.786], [4.443, 4.417, 6.77], [7.178, 6.562, 8.937], [1.736, 2.037, 12.996], [6.284, 4.546, 12.668], [1.844, 0.471, 18.246], [4.053, 10.207, 8.235], [3.452, 9.07, 7.232], [10.32, 10.194, 5.6], [0.429, 7.787, 6.883], [9.6, 4.135, 7.098], [3.959, 7.198, 11.122], [4.906, 9.909, 9.642], [0.727, 4.237, 5.143], [4.465, 1.948, 11.555], [3.165, 0.999, 15.984], [6.552, 5.904, 11.833], [1.226, 7.245, 8.232], [0.24, 4.218, 8.216], [2.955, 1.668, 12.04], [5.361, 7.169, 6.715], [0.87, 9.965, 8.055], [9.397, 2.346, 5.109], [9.852, 2.684, 15.89], [0.817, 1.34, 9.819], [4.699, 8.564, 6.328], [5.859, 3.598, 15.097], [9.644, 3.925, 5.511], [10.428, 0.563, 8.73], [3.696, 5.848, 10.214], [9.039, 10.486, 9.244], [4.219, 6.012, 6.648], [7.773, 5.666, 7.742], [6.551, 6.678, 5.723], [0.849, 2.826, 10.452], [4.738, 0.683, 10.616], [10.222, 3.709, 9.663], [0.819, 9.331, 6.555], [6.231, 8.069, 15.341], [2.749, 7.837, 8.07], [1.814, 3.294, 5.989], [8.371, 7.508, 9.423], [10.182, 6.768, 15.44], [0.816, 2.38, 16.56], [8.321, 0.65, 18.209], [2.601, 5.436, 16.919], [6.019, 4.172, 6.378], [0.948, 5.666, 8.328], [7.892, 10.201, 10.324], [6.535, 9.776, 9.54], [9.992, 1.498, 7.477], [0.857, 5.525, 13.118], [1.41, 1.772, 5.579], [3.667, 4.261, 9.832], [2.364, 9.515, 6.104], [7.235, 5.285, 6.233], [0.025, 8.304, 13.021], [4.639, 3.343, 10.756], [0.666, 7.846, 9.652], [1.045, 4.466, 14.319], [6.334, 3.208, 13.57], [4.112, 3.984, 8.295], [5.928, 7.349, 8.243], [10.37, 1.303, 5.895], [5.23, 6.83, 12.097], [0.518, 2.578, 12.021], [1.483, 3.366, 7.587], [6.689, 5.667, 10.222], [4.35, 8.537, 10.298], [4.802, 7.654, 19.117], [1.869, 5.277, 15.475], [8.346, 4.826, 5.116], [10.312, 9.719, 19.962], [3.294, 5.57, 23.867], [10.293, 0.319, 23.864], [8.539, 1.692, 21.984], [6.792, 8.097, 23.677], [2.187, 8.978, 15.382], [4.98, 6.936, 21.868], [3.248, 8.385, 21.55], [5.034, 1.735, 21.968], [1.525, 1.723, 22.031], [2.197, 3.673, 10.206], [10.294, 4.096, 25.253], [10.301, 1.734, 20.086], [8.542, 2.802, 25.624], [6.603, 0.919, 15.962], [1.543, 1.433, 24.146], [3.138, 1.934, 20.091], [5.042, 8.055, 25.632], [3.294, 4.094, 25.249], [6.708, 9.704, 19.885], [5.045, 1.432, 24.147], [1.459, 5.521, 18.065], [8.662, 3.17, 16.861], [6.853, 4.523, 19.958], [3.292, 2.843, 23.663], [8.628, 0.459, 20.244], [6.841, 1.78, 20.065], [1.547, 5.242, 25.683], [3.293, 0.316, 23.861], [8.543, 6.688, 24.164], [1.542, 2.802, 25.617], [8.557, 4.233, 21.826], [1.463, 5.686, 20.243], [8.544, 10.499, 25.68], [10.294, 5.572, 23.871], [6.777, 8.423, 21.587], [10.292, 9.352, 25.259], [1.462, 0.483, 20.34], [4.873, 1.266, 18.323], [5.043, 2.801, 25.619], [10.286, 2.847, 23.666], [8.632, 5.671, 20.325], [5.044, 5.241, 25.682], [10.308, 8.356, 21.552], [10.284, 8.099, 23.678], [8.54, 8.056, 25.639], [2.46, 7.487, 19.8], [6.792, 2.845, 23.664], [7.489, 5.804, 15.172], [8.543, 1.435, 24.149], [6.855, 3.132, 21.573], [5.045, 6.684, 24.16], [6.795, 4.094, 25.252], [8.516, 9.475, 21.719], [5.998, 5.965, 17.566], [7.813, 2.577, 13.585], [5.088, 0.524, 20.329], [3.293, 9.35, 25.256], [6.795, 5.57, 23.869], [1.544, 10.497, 25.678], [10.309, 3.101, 21.563], [5.042, 10.497, 25.678], [1.54, 8.056, 25.631], [8.545, 5.243, 25.684], [5.202, 5.671, 20.261], [3.307, 3.251, 21.597], [6.793, 9.35, 25.258], [10.277, 7.013, 20.054], [1.543, 6.685, 24.161], [6.794, 0.317, 23.864], [3.291, 8.095, 23.675], [8.561, 6.936, 22.009], [6.635, 7.957, 18.073], [3.068, 2.096, 17.77], [8.6, 0.768, 13.178], [3.839, 4.374, 16.942], [1.564, 6.932, 22.021], [5.117, 4.266, 21.774], [3.355, 6.88, 16.798], [1.193, 0.269, 15.809], [1.561, 4.252, 21.753], [8.646, 6.232, 18.167], [2.105, 3.281, 13.942], [1.626, 7.412, 13.814], [7.086, 2.069, 17.612], [10.134, 3.853, 14.787], [8.627, 8.462, 16.594], [3.381, 9.845, 19.993], [5.467, 5.572, 15.65], [2.692, 7.588, 12.033], [6.974, 7.053, 20.043], [7.878, 6.635, 12.398], [5.343, 2.072, 12.926], [8.258, 7.574, 14.595], [1.265, 0.722, 13.781], [9.483, 1.244, 15.199], [10.132, 7.288, 17.408], [10.279, 4.49, 20.017], [7.189, 9.976, 13.838], [3.215, 8.543, 18.106], [5.448, 10.004, 15.173], [1.561, 9.511, 21.799], [5.047, 9.506, 21.822], [5.044, 9.297, 17.176], [8.658, 9.177, 11.393], [9.671, 7.42, 11.034], [3.387, 4.821, 20.025], [7.632, 0.968, 11.302]]}, "run_times": ["melt and quench of 2 cells with the learned potential PET-MAD, 64 runs (180 atoms): 2,282 to 5,614 s each on 4 vCPUs (AMD EPYC, Intel Xeon).", "r²SCAN relaxation, 125 runs (180 atoms): 620 to 2,383 s each on 16 vCPUs (AMD EPYC, Intel Xeon).", "HSE06 single point, 4 runs (180 atoms): 995 to 1,113 s each on 16 vCPUs (AMD EPYC)."]}